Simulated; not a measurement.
{"formula": "Ba2CaB18", "space_group": "P4/mmm", "property": "optical response and colour of a metal", "method": {"name": "r²SCAN", "program": "dft", "known_error": "In our tests on 21 metals, its reflectance near 633 nm missed the measured one by 4 percentage points in the median, but by 19 to 28 in copper, TiN and AuAl₂, and in an earlier test by 38 in VN."}, "notes": ["The spectrum is that of independent particles, without local fields or spin–orbit coupling. The free electrons' damping isn't calculated, but taken as 0.1 eV. The transitions between bands are smeared by 0.1 eV, and their lifetimes, which would smooth peaks and dips, are left out.", "A reflectance is a flat surface's at normal incidence, and the colour is that of its mirror reflection in daylight. They and ε are means over polarisations. The film is free-standing and has that mean ε, and the sunlight is AM1.5G. The sphere is far smaller than the wavelength, and a value for a range is a mean over photon energy."], "caution": "Some of these results are doubtful; see the notes after them.", "structure": {"cell": {"a": 4.225, "c": 12.678}, "sites": [["Ba", "2g", 0, 0, 0.3312], ["Ca", "1a", 0, 0, 0], ["B", "2h", 0.5, 0.5, 0.0658], ["B", "2h", 0.5, 0.5, 0.262], ["B", "2h", 0.5, 0.5, 0.401], ["B", "4o", 0.2049, 0.5, 0.5], ["B", "8t", 0.204, 0.5, 0.1625]], "relaxed_in": "r²SCAN", "starting_structure": "a guess, made by putting other elements into another crystal's structure, and relaxing or resizing it with learned potentials"}, "values": {"unscreened_plasma_energy_of_free_electrons_eV": null, "polarisation_of_plasmon_and_onset": "none, as they are those of the mean ε", "lowest_plasmon_eV": null, "interband_onset_eV": 1.97, "reflectance_percent": {"450 nm": 32, "550 nm": 32, "633 nm": 31, "650 nm": 30}, "permittivity_at_633_nm": {"ε1": 12, "ε2": 0.95}, "interband_ε2": {"0.5 eV": 0.01, "0.75 eV": 0.01, "1 eV": 0.03, "1.25 eV": 0.06, "1.5 eV": 0.11, "2 eV": 1.3, "3 eV": 5.8, "5 eV": 7.8}, "colour_CIELAB": {"L*": 63, "a*": -1, "b*": 0, "C*": 1}, "sunlight_absorbed_by_an_opaque_piece_percent": 71, "daylight_through_a_10_nm_film_percent": 57, "width_of_hyperbolic_range_eV": 0.0, "absorption_of_a_small_sphere_in_water_um2_per_um3": {"400 to 700 nm": 4.6, "700 to 1350 nm": 0.09}, "mean_interband_ε2_from_800_to_2500_nm": 0.04}, "ground_state": {"method": "r²SCAN", "program": "dft", "energy_above_hull_meV_per_atom": 5, "magnetic_order": "none"}, "notes_on_the_results": {"notes": ["In this method it is a semimetal, whose few free carriers depend on how the Fermi level is smeared. Their plasma energy comes out about 0.5 eV, which is too rough to count as a value, and the plasmon gets none either.", "Up to 8 eV, the mean ε₂ of the transitions between bands has local peaks of 11 at 4.0 eV, 8.3 at 5.2 eV and 7.7 at 6.7 eV. It first reaches 1 at 1.97 eV.", "The absorption of a small sphere of it in water has no strong, clear peak between 0.5 and 5 eV, but rises to 30 μm² per μm³ by 5 eV. The sphere's plasmon needs ε₁ near −3.5 and a small ε₂.", "The remaining notes are on the crystal's structure and ground state.", "The ground state's bands, in r²SCAN, touch or overlap only slightly, and that functional can close a real gap."]}, "run_times": {"this_property": ["r²SCAN single point with independent-particle optics (21 atoms, 256 k-points, 128-point k-mesh for the optics, 133 bands, k·p interpolation between the k-points): 80 s on 4 vCPUs (AMD EPYC)."]}}